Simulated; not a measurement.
{"formula": "Ru3Sn7", "space_group": "Im-3m", "property": "relaxed structure and ground state", "method": {"name": "r²SCANh", "program": "dft", "in_general": "The crystal is relaxed with density functional theory in a plane-wave PAW code, using r²SCANh, a hybrid of r²SCAN with a tenth of exact exchange, with spin. DFT starts from a learned potential's guess (PET-MAD or PET-OMat) where that lies near the starting structure, and from the starting structure too where the guess goes far. A few collinear magnetic orders are tried wherever a moment survives, and the relaxation keeps the starting symmetry unless such an order lowers it. All this is at 0 K, for perfectly ordered crystals, without zero-point energy, spin–orbit coupling, a Hubbard U or long-range dispersion forces. Here r²SCAN relaxes each crystal first and searches its magnetic orders. r²SCANh then relaxes it again on a coarser k-mesh, and its energy is corrected to the usual mesh by the change that r²SCAN shows between the two. That leaves an error of about 2 meV per atom in an insulator, and up to 20 in a metal. Where both functionals give a crystal no moments and a gap of over 0.15 eV, and r²SCAN shows that the coarser mesh displaces its structure, that is corrected in the same way."}, "values": {"volume_Å3_per_atom": 20.48, "density_g_per_cm3": 9.19, "formation_energy_eV_per_atom": -0.204, "band_gap_eV": 0.0, "magnetic_order": "none"}, "structure": {"cell": {"a": 9.357}, "sites": [["Ru", "12e", 0.3451, 0, 0], ["Sn", "12d", 0.25, 0, 0.5], ["Sn", "16f", 0.1605, 0.1605, 0.1605]], "relaxed_in": "r²SCANh", "starting_structure": "a measured one from the Crystallography Open Database", "before_relaxation": {"space_group": "Im-3m", "cell": {"a": 9.353}, "sites": [["Ru", "12e", 0.3451, 0, 0], ["Sn", "12d", 0.25, 0, 0.5], ["Sn", "16f", 0.1611, 0.1611, 0.1611]]}}, "measured": ["Measured at an unlisted temperature: a = 9.353 Å (Eriksson and Lanner, Acta Crystallographica E, 2001; COD 2200583). The relaxed volume is 0.1% larger. In the measured cell, the relaxed fractional coordinates put every atom within 0.01 Å of its measured place."], "notes_on_the_results": {"notes": ["Relaxed Ru₃Sn₇: space group Im-3m, 20 atoms in the primitive cell, 20.48 Å³ per atom, 9.19 g/cm³", "Neighbours: Ru has 8 Sn (4 at 2.74 and 4 at 2.75 Å) and 1 Ru at 2.90 Å. Sn1 has 4 Ru at 2.75 Å and 4 Sn at 3.31 Å. Sn2 has 3 Ru at 2.74 Å and 4 Sn (1 at 2.90 and 3 at 3.00 Å).", "Formation energy: −0.204 eV per atom, from hcp Ru (space group P6_3/mmc) and grey Sn (space group Fd-3m).", "Magnetism: no moments. No lower state with moments came from a search in r²SCAN, or from a start with high spins in r²SCANh.", "r²SCAN had relaxed the crystal to 20.74 Å³ per atom.", "Band gap (r²SCANh): none, as the valence and conduction bands overlap, by at least 0.43 eV."]}, "run_times": {"this_calculation": ["r²SCAN single point, 7 runs (20 atoms): from 11 s (3×3×3 k-mesh) to 28 s (6×6×6 k-mesh) on 4 vCPUs, summing to 1.9 min.", "r²SCAN relaxation, 2 runs (20 atoms, 4 steps): 8 s (4×4×4 k-mesh) and 9 s (5×5×5 k-mesh) on 16 vCPUs (AMD EPYC).", "r²SCANh single point, 2 runs (20 atoms): 72 s (3×3×3 k-mesh) and 87 s (32 k-points) on 16 vCPUs (Intel Xeon).", "r²SCANh single point (20 atoms, 3×3×3 k-mesh, spin-polarised): 47 s on 32 vCPUs (Intel Xeon).", "r²SCANh single point (20 atoms, 3×3×3 k-mesh, spin-polarised): 2.0 min on 32 vCPUs (AMD EPYC).", "r²SCANh relaxation (20 atoms, 3×3×3 k-mesh, 5 steps): 2.7 min on 16 vCPUs (Intel Xeon).", "r²SCAN single point with band energies (20 atoms, 5×5×5 k-mesh, bands at 29 k-points): 14 s on 16 vCPUs (AMD EPYC).", "r²SCANh single point with band energies (20 atoms, 32 k-points, bands at 6 k-points): 66 s on 16 vCPUs (AMD EPYC).", "Together these used 3.5 vCPU-hours."]}}